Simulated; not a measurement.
{"material": "amorphous Al₀.₈Dy₀.₂O₁.₅ on Ge", "family": "amorphous insulators on silicon, germanium and other cubic channels", "design": {"channel": "Ge", "host": "Al", "guest": "Dy", "share": 0.2, "nitrogen": 0}, "what": "one cell of amorphous Al₀.₈Dy₀.₂O₁.₅", "formula": "Al37Dy9O69", "method": "Quenched from the melt with the learned potential PET-MAD, which also gave the vibrations, and relaxed with its cell in r²SCAN (our DFT code). The gap with vibrations is from one snapshot, so its difference from the gap at rest is noisy. A gap is at Γ. It passes over one filled level for every 20 anions, and up to as many empty ones that are spread over fewer than ten atoms. Our DFT code is version 0.2.0, and VASP is version 6.6.1, in our patched build r10. PET-MAD gives forces in two ways, as the gradient of its energy and by a quicker direct prediction, which needn't agree with it. This cell was quenched with the gradient, and the glasses in the method's own check against measurements with the direct forces. The optical permittivity is from r²SCAN in VASP.", "check_against_measurements": {"summary": "This method failed its check, against internal photoemission from one group on 12 channels and photoemission from seven groups on silicon. Between channels, a change in the insulator's conduction edge over the channel's valence edge was 0.68 eV off (root mean square), where 0.5 was allowed and predicting no change gives 0.70. A change of insulator was 0.69 eV off for electrons, against 0.64, and 0.87 for holes, against 0.92. Without silica, both were about twice as far off as predicting no change. Against internal photoemission, the conduction edges of insulators other than silica lay 0.5 eV too low on silicon, on average, and 0.5 eV too high on germanium. Barriers for holes were 0.7 eV too high on average, and Al₂O₃'s and HfO₂'s on silicon 0.9 to 2.3 eV too high. Nine of the alloy channels weren't compared, SiGe among them. The channel's gap, which the barrier for electrons subtracts, is unchecked, as are the density, the permittivity and the bonds.", "properties": {}}, "known_limit": "Where our DFT code holds a lanthanide's 4f shell in the core, it uses pslibrary's PAW files with an added f projector. That projector was set by agreement with VASP, so a repeat in VASP isn't wholly independent.", "caveats": ["The learned potential treated Dy as Y. DFT has Dy with its 4f shell in the core, so the edges leave out any 4f levels.", "By our own rule, a cell is partly crystallised if its cations' strongest Bragg peak is over half a perfect crystal's. Glassy ones have 0.15 to 0.4 of it, and some lie between.", "The hybrid's gaps of these glasses can miss those of real films by about 2 eV either way. Silica's is 9.9 eV against a measured 8.9 (Afanas'ev and Stesmans, 2000)."], "quench_ps": 14.1, "partly_crystallised": false, "density_g_cm3": 4.261, "optical_permittivity_zz": 2.921, "gap_ev": {"r2scan": 4.461, "hse06": 5.53, "dielectric_dependent_pbe0": 7.173, "dielectric_dependent_pbe0_with_vibrations": 7.022}, "cations": {"Al": {"anions_around": 4.432, "median_bond_angstrom": 1.797}, "Dy": {"anions_around": 6.556, "median_bond_angstrom": 2.323}}, "largest_force_left_ev_angstrom": 0.026, "structure_from_learned_potential": {"lattice_angstrom": [[11.18, 0.0, 0.0], [0.0, 11.18, 0.0], [0.0, 0.0, 11.18]], "sites_fractional": [["O", 0.6901, 0.6556, 0.4464], ["O", 0.9791, 0.5561, 0.9999], ["O", 0.8633, 0.9212, 0.1622], ["O", 0.0648, 0.7633, 0.0743], ["Al", 0.9081, 0.6865, 0.0736], ["Al", 0.5663, 0.9094, 0.7429], ["Al", 0.952, 0.769, 0.6909], ["Al", 0.0144, 0.4938, 0.5652], ["O", 0.9261, 0.2472, 0.4118], ["Dy", 0.2443, 0.0249, 0.3898], ["O", 0.893, 0.0941, 0.6037], ["Al", 0.4039, 0.2728, 0.7556], ["Dy", 0.8081, 0.5588, 0.3065], ["O", 0.6038, 0.817, 0.1461], ["Al", 0.3767, 0.6068, 0.047], ["Al", 0.6975, 0.3442, 0.8648], ["Al", 0.3962, 0.8774, 0.9256], ["O", 0.5173, 0.542, 0.0569], ["O", 0.94, 0.5024, 0.7569], ["Al", 0.7079, 0.9332, 0.1772], ["O", 0.1735, 0.7091, 0.3528], ["Al", 0.9962, 0.3558, 0.3056], ["O", 0.1389, 0.9876, 0.2274], ["Al", 0.5545, 0.4297, 0.1582], ["O", 0.6159, 0.0555, 0.7367], ["O", 0.3567, 0.3198, 0.9068], ["Al", 0.9917, 0.2089, 0.5499], ["Dy", 0.4204, 0.7729, 0.5765], ["O", 0.6793, 0.5652, 0.6562], ["O", 0.5538, 0.3672, 0.771], ["O", 0.8125, 0.7127, 0.738], ["O", 0.0189, 0.9225, 0.6909], ["O", 0.4345, 0.6629, 0.4093], ["Al", 0.0444, 0.5785, 0.8545], ["O", 0.4226, 0.5914, 0.6776], ["O", 0.612, 0.4892, 0.2912], ["O", 0.4115, 0.8896, 0.7579], ["O", 0.3044, 0.3754, 0.682], ["O", 0.2488, 0.519, 0.0152], ["Al", 0.1383, 0.1272, 0.1598], ["Al", 0.6917, 0.2032, 0.0852], ["Al", 0.2173, 0.3263, 0.5568], ["O", 0.2724, 0.1769, 0.2386], ["Dy", 0.0131, 0.8547, 0.2719], ["O", 0.7198, 0.5081, 0.8924], ["O", 0.106, 0.3501, 0.8746], ["O", 0.2388, 0.7113, 0.6074], ["O", 0.0371, 0.7341, 0.8278], ["Al", 0.6638, 0.0454, 0.8931], ["O", 0.9474, 0.6734, 0.2341], ["Al", 0.48, 0.9127, 0.1853], ["Al", 0.8334, 0.4475, 0.0503], ["Dy", 0.685, 0.1853, 0.6216], ["O", 0.3276, 0.9442, 0.539], ["O", 0.551, 0.1933, 0.1647], ["O", 0.331, 0.3107, 0.4357], ["O", 0.0136, 0.3407, 0.6313], ["O", 0.19, 0.5498, 0.7955], ["Al", 0.4768, 0.2972, 0.4937], ["Al", 0.9487, 0.3269, 0.797], ["O", 0.4207, 0.9825, 0.0535], ["Al", 0.9001, 0.1348, 0.3021], ["O", 0.5902, 0.8956, 0.8973], ["Al", 0.8567, 0.9368, 0.9954], ["O", 0.7627, 0.1649, 0.2342], ["O", 0.0135, 0.2008, 0.2146], ["O", 0.1901, 0.1538, 0.0168], ["O", 0.9525, 0.4751, 0.4207], ["Al", 0.5427, 0.4911, 0.6721], ["O", 0.596, 0.9909, 0.2776], ["O", 0.2787, 0.1483, 0.7783], ["O", 0.1483, 0.1795, 0.5226], ["Al", 0.9395, 0.9531, 0.529], ["Al", 0.618, 0.1446, 0.2962], ["O", 0.5299, 0.4439, 0.5178], ["O", 0.9087, 0.4219, 0.1936], ["Al", 0.7909, 0.5605, 0.7656], ["O", 0.4058, 0.3698, 0.1867], ["O", 0.81, 0.0054, 0.851], ["O", 0.474, 0.2131, 0.624], ["O", 0.6058, 0.8161, 0.6276], ["Al", 0.2677, 0.5549, 0.6579], ["Al", 0.157, 0.1994, 0.8716], ["Dy", 0.1265, 0.5763, 0.1695], ["Al", 0.1274, 0.7348, 0.5015], ["Al", 0.7285, 0.7233, 0.5897], ["Al", 0.2898, 0.3302, 0.2827], ["O", 0.775, 0.5934, 0.1065], ["O", 0.0111, 0.6584, 0.5817], ["O", 0.7885, 0.3033, 0.7318], ["Dy", 0.2371, 0.9709, 0.7078], ["Al", 0.5604, 0.5664, 0.4152], ["O", 0.1501, 0.4019, 0.2755], ["O", 0.0841, 0.8885, 0.4715], ["Al", 0.3274, 0.7267, 0.3112], ["O", 0.0196, 0.1661, 0.7973], ["O", 0.8201, 0.7839, 0.9842], ["O", 0.3136, 0.6502, 0.1813], ["O", 0.9091, 0.001, 0.3792], ["O", 0.638, 0.2022, 0.9293], ["Al", 0.9495, 0.0283, 0.7899], ["Dy", 0.3868, 0.1922, 0.0597], ["O", 0.716, 0.0345, 0.0493], ["O", 0.369, 0.8782, 0.2905], ["O", 0.4272, 0.7307, 0.9669], ["Al", 0.0974, 0.8361, 0.9394], ["O", 0.688, 0.3644, 0.0892], ["O", 0.0038, 0.9635, 0.9371], ["Al", 0.2416, 0.4292, 0.8877], ["Dy", 0.6353, 0.6934, 0.9915], ["O", 0.1742, 0.4829, 0.5427], ["O", 0.858, 0.3322, 0.9382], ["O", 0.852, 0.8276, 0.5591], ["O", 0.2365, 0.8895, 0.8963], ["O", 0.5963, 0.2133, 0.431]]}, "structure_after_r2scan": {"lattice_angstrom": [[11.061, -0.024, 0.158], [-0.024, 11.075, 0.06], [0.158, 0.06, 11.343]], "sites_fractional": [["O", 0.6869, 0.6575, 0.4459], ["O", 0.9817, 0.5544, 0.0055], ["O", 0.8673, 0.9288, 0.162], ["O", 0.0643, 0.7647, 0.0739], ["Al", 0.9079, 0.6875, 0.0744], ["Al", 0.5699, 0.911, 0.7423], ["Al", 0.9514, 0.7668, 0.6965], ["Al", 0.0181, 0.4946, 0.5535], ["O", 0.9234, 0.245, 0.4141], ["Dy", 0.2421, 0.0231, 0.3896], ["O", 0.8999, 0.0916, 0.6104], ["Al", 0.3965, 0.2705, 0.749], ["Dy", 0.8052, 0.5543, 0.3057], ["O", 0.602, 0.8166, 0.1421], ["Al", 0.3759, 0.6073, 0.0497], ["Al", 0.6955, 0.3435, 0.8681], ["Al", 0.3995, 0.8779, 0.9242], ["O", 0.5189, 0.5468, 0.0613], ["O", 0.9375, 0.5017, 0.7741], ["Al", 0.709, 0.9307, 0.1752], ["O", 0.1682, 0.7069, 0.3551], ["Al", 0.9982, 0.3517, 0.3061], ["O", 0.1409, 0.9837, 0.2271], ["Al", 0.5555, 0.4339, 0.1595], ["O", 0.6149, 0.0615, 0.7414], ["O", 0.3597, 0.3239, 0.8991], ["Al", 0.9901, 0.2138, 0.5509], ["Dy", 0.4251, 0.7783, 0.5715], ["O", 0.6921, 0.5583, 0.6485], ["O", 0.5593, 0.3539, 0.755], ["O", 0.8077, 0.7138, 0.7449], ["O", 0.0207, 0.9194, 0.6902], ["O", 0.4294, 0.6616, 0.4095], ["Al", 0.0467, 0.5768, 0.8594], ["O", 0.43, 0.5921, 0.6724], ["O", 0.6071, 0.4906, 0.2918], ["O", 0.4135, 0.8895, 0.7545], ["O", 0.3066, 0.3775, 0.6715], ["O", 0.2466, 0.5201, 0.0184], ["Al", 0.1418, 0.1249, 0.161], ["Al", 0.689, 0.2011, 0.0893], ["Al", 0.2239, 0.3301, 0.5477], ["O", 0.2754, 0.1741, 0.2368], ["Dy", 0.0096, 0.8544, 0.2751], ["O", 0.6995, 0.5079, 0.8849], ["O", 0.1053, 0.3513, 0.8782], ["O", 0.2415, 0.7118, 0.6062], ["O", 0.0376, 0.7333, 0.8304], ["Al", 0.6612, 0.0474, 0.8954], ["O", 0.9407, 0.6749, 0.2329], ["Al", 0.4783, 0.9135, 0.1843], ["Al", 0.8383, 0.4427, 0.0581], ["Dy", 0.6712, 0.2026, 0.6291], ["O", 0.3269, 0.9461, 0.5384], ["O", 0.5476, 0.1834, 0.1707], ["O", 0.3364, 0.3148, 0.4262], ["O", 0.0049, 0.3487, 0.6287], ["O", 0.1952, 0.5496, 0.7969], ["Al", 0.4778, 0.2959, 0.4881], ["Al", 0.9473, 0.3301, 0.7995], ["O", 0.4207, 0.9828, 0.0529], ["Al", 0.8977, 0.1322, 0.3051], ["O", 0.5862, 0.8971, 0.8959], ["Al", 0.8604, 0.9432, 0.9943], ["O", 0.7633, 0.1633, 0.234], ["O", 0.0161, 0.1987, 0.2199], ["O", 0.1921, 0.1579, 0.0188], ["O", 0.9551, 0.4764, 0.4144], ["Al", 0.5494, 0.4886, 0.6668], ["O", 0.5969, 0.9839, 0.2798], ["O", 0.2757, 0.1486, 0.7798], ["O", 0.1484, 0.1874, 0.5189], ["Al", 0.9407, 0.952, 0.5307], ["Al", 0.6177, 0.1391, 0.2992], ["O", 0.5353, 0.4412, 0.5164], ["O", 0.9118, 0.4191, 0.1964], ["Al", 0.7892, 0.5591, 0.7681], ["O", 0.4072, 0.3681, 0.1768], ["O", 0.8091, 0.0073, 0.8513], ["O", 0.4639, 0.2091, 0.6165], ["O", 0.61, 0.8159, 0.6295], ["Al", 0.272, 0.5534, 0.6568], ["Al", 0.1526, 0.198, 0.8755], ["Dy", 0.1224, 0.5763, 0.1726], ["Al", 0.1291, 0.7357, 0.5041], ["Al", 0.7306, 0.7191, 0.5894], ["Al", 0.2929, 0.328, 0.2769], ["O", 0.7744, 0.589, 0.1045], ["O", 0.0116, 0.6551, 0.5862], ["O", 0.7905, 0.3014, 0.7403], ["Dy", 0.2385, 0.9693, 0.7097], ["Al", 0.5571, 0.5677, 0.4149], ["O", 0.1526, 0.4001, 0.2747], ["O", 0.0863, 0.8907, 0.4702], ["Al", 0.3241, 0.7244, 0.3119], ["O", 0.0174, 0.1711, 0.7974], ["O", 0.821, 0.7889, 0.9901], ["O", 0.3112, 0.6495, 0.1833], ["O", 0.9044, 0.9982, 0.3841], ["O", 0.6269, 0.2043, 0.9374], ["Al", 0.9457, 0.0331, 0.7784], ["Dy", 0.3931, 0.1939, 0.0541], ["O", 0.7166, 0.0354, 0.0484], ["O", 0.3663, 0.8778, 0.2922], ["O", 0.4269, 0.7293, 0.9648], ["Al", 0.0975, 0.8375, 0.9388], ["O", 0.6879, 0.3627, 0.0964], ["O", 0.0069, 0.9679, 0.9295], ["Al", 0.2419, 0.4313, 0.8936], ["Dy", 0.6364, 0.694, 0.988], ["O", 0.1788, 0.4863, 0.5375], ["O", 0.8532, 0.3331, 0.9426], ["O", 0.8558, 0.8224, 0.5615], ["O", 0.2396, 0.8904, 0.8962], ["O", 0.5996, 0.211, 0.431]]}, "run_times": ["r²SCAN and HSE06 on the channel's crystal in our DFT code (8 atoms): 44 s on 16 vCPUs (Intel Xeon).", "melt and quench of the insulator on the channel with PET-MAD, 10 runs (244 atoms): 864 to 1,401 s each on 16 vCPUs (AMD EPYC).", "r²SCAN relaxation of the stack in our DFT code, 10 runs (244 atoms): 256 to 697 s each on 16 vCPUs (AMD EPYC, Intel Xeon).", "melt, quench and vibrations of the glass with PET-MAD, on its energy's gradient, 6 runs (115 atoms): 3,983 to 4,101 s each on 4 vCPUs (AMD EPYC).", "r²SCAN relaxation of the glass in our DFT code, 6 runs (115 atoms): 103 to 271 s each on 16 vCPUs (AMD EPYC, Intel Xeon).", "levels of the glass in our DFT code, once with HSE06 and twice with dielectric-dependent PBE0, 6 runs (115 atoms): 166 to 311 s each on 16 vCPUs (AMD EPYC, Intel Xeon)."]}